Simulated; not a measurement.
{"formula": "Cs2CdH4", "space_group": "Pnma", "property": "refractive index and optical absorption", "method": {"name": "r²SCAN by independent particles, moved to HSE06's gap, without excitons, local fields, phonons or spin–orbit coupling", "program": "dft", "known_error": "In our tests on 54 crystals with direct gaps over 1.2 eV, it missed the refractive index measured below the gap by 3% on average, while Abbe numbers were about a quarter too high, and absorption near the edge was often only half the measured."}, "notes": ["Coordinates of k are in the reciprocal axes of the conventional cell.", "The remaining notes are on the crystal's structure and ground state.", "The gap in r²SCAN is typically 20 to 30% too narrow, by our tests."], "values": {"refractive_index_at_long_wavelengths": 1.76, "electronic_permittivity": 3.09, "refractive_index_at_589_nm": 1.81, "birefringence_at_long_wavelengths": 0.004, "birefringence_at_589_nm": 0.004, "abbe_number": 22, "onset_of_direct_absorption_at_1_per_μm_eV": 4.83, "onset_above_band_gap_eV": 0.06, "onset_of_direct_absorption_at_10_per_μm_eV": 5.0, "direct_absorption_at_589_nm_per_μm": 0, "efficiency_of_an_ideal_solar_cell_0.5_μm_thick_by_direct_absorption_percent": 0.0}, "structure": {"cell": {"a": 8.782, "b": 6.522, "c": 11.495}, "sites": [["Cs", "4c", 0.0169, 0.25, 0.1887], ["Cs", "4c", 0.3369, 0.25, 0.9062], ["Cd", "4c", 0.2596, 0.25, 0.5825], ["H", "4c", 0.1935, 0.25, 0.4305], ["H", "4c", 0.4672, 0.25, 0.5937], ["H", "8d", 0.1826, 0.0198, 0.6526]], "relaxed_in": "r²SCAN", "starting_structure": "a calculated one from the Open Quantum Materials Database"}, "ground_state": {"method": "r²SCAN", "program": "dft", "energy_above_hull_meV_per_atom": 0, "magnetic_order": "none"}, "notes_on_the_results": {"notes": ["Every transition is moved up by 0.53 eV, which makes the least direct gap 4.81 eV, as in HSE06. The band gap in HSE06 is 4.77 eV, and without phonons nothing is absorbed between the two.", "The transition across r²SCAN's least direct gap, at the zone-boundary point k = (0, 0.5, 0.5), is allowed: its Kane energy 2|p|²/m is 1.01 eV, as a mean over polarisations (0.00 along a, 0.93 along b and 2.1 along c). Several states lie at each end, and the Kane energy is summed over those at one end.", "The polarisations' onsets lie close together: their spread, from where one reaches 1 per μm to where all do, is 0.03 eV.", "Up to 12 eV, the mean ε₂, smoothed by 0.1 eV, has a peak of 5.5 at 5.9 eV.", "The onsets share the error of HSE06's gap. In our tests on crystals other than halides to which it gave 4 to 6 eV, HSE06 missed 14 measured band gaps by 0.4 eV on average, nearly always too narrow, and 28 edges of absorption by as much, either way."]}, "run_times": {"this_property": ["HSE06 single point with band energies (28 atoms, 12 k-points, bands at 11 k-points): 34 s on 32 vCPUs (Intel Xeon).", "r²SCAN single point with independent-particle optics (28 atoms, 36 k-points, 18-point k-mesh for the optics, 205 bands, k·p interpolation between the k-points): 5.7 min on 4 vCPUs (Intel Xeon).", "r²SCAN single point with independent-particle optics (28 atoms, 36 k-points, 1 k-point for the optics, 62 empty bands): 97 s on 4 vCPUs (Intel Xeon).", "Together these used 47 vCPU-minutes."]}}